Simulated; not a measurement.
{"material": "Pt₃Sn on c-BN(001)", "family": "contacts to nitride semiconductors", "design": {"semiconductor": "c-BN", "face": "(001)", "contact": "Pt3Sn"}, "name": "Pt₃Sn on c-BN(001)", "semiconductor": "c-BN", "semiconductor_face": "(001)", "contact": "Pt3Sn", "contact_structure": "relaxed from COD 1523555", "contact_space_group": "Pm-3m", "spin": "none, so any magnetic order is left out", "terminating_element": null, "segregated_element": null, "method": "Periodic cells of alternating semiconductor and contact, each with two interfaces and its own orientation of the contact, which takes the strain. The learned potential PET-MAD chose each cell's endings and arrangement. Our DFT code then relaxed all but the semiconductor's middle in r²SCAN (PAW, 480 eV). A barrier joins r²SCAN's Fermi level to the bulk's HSE06 band edges through the electrostatic potential in that middle, with spin–orbit coupling in the valence edge. It and the interface energy are means of the cell's two interfaces. The interface energy is against the bulk semiconductor and the strained contact, whose strain energy is the learned potential's, at the chemical potentials given, which are in the middle of any range that is left free, and against the pure element for any added atoms. That with no reservoir has each cell at the potentials that favour it least, of those that the two crystals allow. A relaxation has settled once its forces are under 0.12 eV/Å and the next step promises under 0.03 eV, or once they are under 0.35 eV/Å and two steps have gained under 0.03 eV.", "check_against_measurements": {"summary": "This method failed its comparison with measurements on such contacts. Against published electron barriers of 13 contacts on GaN and AlN, it was 1.16 eV off (root mean square), though studies of n-type and p-type layers differ by more than that among themselves. Within one study, the difference between two contacts was 1.00 eV off, which is worse than the 0.42 eV of predicting none. AlGaN₂, BN, most compounds and interface energies are unchecked. That comparison came before the search was made to favour stoichiometric faces, and a rerun of most of its cases was still worse than predicting none. The calculated gaps of GaN and AlN are 3.15 and 5.61 eV, against a measured 3.43 (Liu et al., MRS Proceedings) and 6.02 (Physical Review B 82, 075208, 2010). So these values are this method's, and aren't known to be a real contact's.", "properties": {}}, "notes": ["with one cell, the barrier is that of the arrangement found, and another search could give a different one", "every interface is clean and at 0 K; the search lets the outer 3 to 4 Å of each crystal mix, which for a reactive metal can take up most or all of the contact, as that may be only 11 Å thick", "the search is short and can miss the lowest arrangement, and the barriers have no image lowering or band bending", "the k-mesh is shifted to leave out the zone's centre, so states at a band's very edge aren't sampled; a negative barrier means that the Fermi level lies in the band, and its size is rough", "VASP supplied the band edges' small steps from the k-mesh to the true extrema, and the spin–orbit shift", "in choosing the cells, any more or less N than a stoichiometric face has was priced at whichever end of the semiconductor's range of chemical potentials favours it least"], "electron_barrier_eV": 3.34, "hole_barrier_eV": 2.44, "hse06_band_gap_eV": 5.78, "interface_energy_J_per_m2": 4.61, "interface_energy_with_no_reservoir_J_per_m2": 5.21, "values_are": "means over the cells", "cells_without_a_result": 0, "barrier_standard_error_eV": 1.02, "barrier_standard_error_is": "from the difference between a cell's two interfaces", "chemical_potentials_against_the_elements_eV": {"B": -1.32, "N": -1.32, "Pt": -0.28, "Sn": -0.85}, "cells": [{"contact_face": "(100)", "contact_strains_percent": [0.4, 0.4], "area_angstrom2": 32.6, "formula": "B43N42Pt20Sn8", "electron_barrier_eV": 3.34, "hole_barrier_eV": 2.44, "interface_energy_J_per_m2": 4.61, "rough_electron_barriers_at_the_semiconductors_upper_and_lower_faces_from_the_field_in_its_middle_eV": [2.32, 4.36], "k_mesh": [6, 6, 1], "largest_force_eV_per_angstrom": 0.214, "relaxation_settled": true, "thickest_mixed_layer_angstrom": 0.0, "contact_atoms": 28, "contact_atoms_over_3.6_angstrom_from_the_semiconductors": 19, "structure_from_the_learned_potential": {"lattice_angstrom": [[2.555, 5.11, 0.0], [-5.11, 2.555, 0.0], [1.759, -1.207, 30.662]], "species": ["Pt", "Pt", "Pt", "Pt", "Sn", "Pt", "Pt", "Sn", "B", "B", "B", "N", "N", "N", "N", "N", "B", "B", "B", "B", "B", "N", "N", "N", "N", "N", "B", "B", "B", "B", "B", "N", "N", "N", "N", "N", "B", "B", "B", "B", "B", "N", "N", "N", "N", "N", "B", "B", "B", "B", "B", "N", "N", "N", "N", "N", "B", "B", "B", "B", "B", "N", "N", "N", "N", "N", "B", "B", "B", "B", "B", "N", "N", "N", "N", "N", "B", "B", "B", "B", "B", "N", "N", "N", "N", "N", "B", "B", "B", "B", "B", "N", "N", "Pt", "Pt", "Sn", "Sn", "Pt", "Pt", "Pt", "Pt", "Pt", "Sn", "Pt", "Sn", "Pt", "Pt", "Pt", "Pt", "Pt", "Sn", "Pt", "Sn"], "cartesian_positions_angstrom": [[-0.583, 1.193, -11.156], [0.772, 3.717, -11.014], [-3.081, 2.492, -10.968], [-1.631, 5.063, -10.713], [-3.673, 4.408, -9.124], [-2.603, 7.176, -9.02], [-1.315, 2.69, -8.841], [-0.08, 5.177, -8.288], [-0.144, 2.544, -7.108], [-2.571, 7.609, -7.049], [-2.364, 2.627, -7.036], [0.003, 1.263, -6.35], [-2.579, 1.342, -6.349], [0.023, 3.752, -6.331], [-2.565, 3.796, -6.264], [-2.56, 6.479, -6.231], [-1.276, 3.868, -5.452], [1.277, 3.818, -5.439], [-1.289, 6.382, -5.445], [-1.314, 1.265, -5.406], [-3.786, 3.83, -5.399], [-1.269, 5.117, -4.523], [1.252, 5.112, -4.518], [-3.826, 5.105, -4.512], [-1.275, 2.552, -4.514], [-3.837, 2.554, -4.492], [-0.006, 5.109, -3.613], [-2.557, 2.558, -3.61], [-2.549, 5.111, -3.618], [-0.007, -0.002, -3.615], [0.002, 2.555, -3.616], [0.0, 6.387, -2.71], [-2.555, 3.832, -2.71], [-2.555, 6.387, -2.71], [0.0, 1.278, -2.71], [0.0, 3.832, -2.71], [1.278, 3.832, -1.807], [-1.278, 1.278, -1.807], [-1.278, 3.832, -1.807], [-1.278, 6.387, -1.807], [-3.832, 3.832, -1.807], [1.278, 5.11, -0.903], [-1.278, 2.555, -0.903], [-1.278, 5.11, -0.903], [-3.832, 2.555, -0.903], [-3.832, 5.11, -0.903], [-2.555, 5.11, 0.0], [0.0, 0.0, 0.0], [0.0, 2.555, 0.0], [0.0, 5.11, 0.0], [-2.555, 2.555, 0.0], [-2.555, 6.387, 0.903], [0.0, 1.278, 0.903], [0.0, 3.832, 0.903], [0.0, 6.387, 0.903], [-2.555, 3.832, 0.903], [-1.278, 3.832, 1.807], [-1.278, 6.387, 1.807], [-3.832, 3.832, 1.807], [1.278, 3.832, 1.807], [-1.278, 1.278, 1.807], [-1.278, 5.11, 2.71], [-3.832, 2.555, 2.71], [-3.832, 5.11, 2.71], [1.278, 5.11, 2.71], [-1.278, 2.555, 2.71], [0.0, 2.553, 3.592], [0.0, 5.109, 3.594], [-2.549, 2.558, 3.596], [-2.554, 5.106, 3.598], [-0.005, -0.005, 3.6], [0.001, 3.83, 4.504], [-2.554, 3.832, 4.515], [-2.558, 6.379, 4.517], [-0.002, 1.276, 4.516], [-2.55, 1.279, 4.513], [-3.831, 3.826, 5.387], [-1.275, 6.392, 5.384], [-1.27, 3.838, 5.386], [1.269, 3.825, 5.387], [-1.276, 1.273, 5.389], [-3.834, 2.554, 6.3], [-1.254, 5.084, 6.307], [1.265, 2.579, 6.31], [-1.28, 2.56, 6.342], [1.282, 5.098, 6.342], [0.005, 5.278, 7.096], [0.002, 2.38, 7.094], [-2.597, 2.648, 7.23], [-2.514, 7.577, 7.238], [-2.548, 5.108, 7.264], [-2.712, 3.863, 8.083], [-2.385, 6.353, 8.086], [-0.157, 6.181, 8.848], [0.147, 1.495, 8.857], [1.67, 4.221, 9.885], [-1.69, 3.44, 9.898], [-3.842, 2.552, 11.296], [-1.288, 1.269, 11.578], [-2.564, 5.113, 11.752], [-0.004, 3.827, 11.909], [0.636, 1.737, 13.677], [1.949, 4.491, 13.718], [-0.654, 5.905, 13.678], [-1.973, 3.153, 13.689], [-1.292, 1.272, 15.705], [-3.83, 2.546, 15.85], [-2.562, 5.09, 15.651], [-0.018, 3.817, 15.539], [0.573, 2.045, 17.683], [1.866, 4.444, 17.652], [-0.609, 5.592, 17.686], [-1.912, 3.177, 17.764]]}, "structure_relaxed_in_r2scan": {"lattice_angstrom": [[2.555, 5.11, 0.0], [-5.11, 2.555, 0.0], [1.716, -1.188, 30.707]], "species": ["Pt", "Pt", "Pt", "Pt", "Sn", "Pt", "Pt", "Sn", "B", "B", "B", "N", "N", "N", "N", "N", "B", "B", "B", "B", "B", "N", "N", "N", "N", "N", "B", "B", "B", "B", "B", "N", "N", "N", "N", "N", "B", "B", "B", "B", "B", "N", "N", "N", "N", "N", "B", "B", "B", "B", "B", "N", "N", "N", "N", "N", "B", "B", "B", "B", "B", "N", "N", "N", "N", "N", "B", "B", "B", "B", "B", "N", "N", "N", "N", "N", "B", "B", "B", "B", "B", "N", "N", "N", "N", "N", "B", "B", "B", "B", "B", "N", "N", "Pt", "Pt", "Sn", "Sn", "Pt", "Pt", "Pt", "Pt", "Pt", "Sn", "Pt", "Sn", "Pt", "Pt", "Pt", "Pt", "Pt", "Sn", "Pt", "Sn"], "cartesian_positions_angstrom": [[-0.543, 1.173, -11.216], [0.848, 3.692, -11.044], [-3.002, 2.5, -11.03], [-1.49, 5.094, -10.634], [-3.609, 4.382, -9.195], [-2.551, 7.163, -9.049], [-1.242, 2.693, -8.871], [-0.002, 5.219, -8.274], [-0.188, 2.54, -7.08], [-2.557, 7.583, -7.071], [-2.334, 2.634, -7.044], [0.01, 1.256, -6.348], [-2.577, 1.344, -6.368], [0.026, 3.751, -6.337], [-2.569, 3.808, -6.295], [-2.553, 6.464, -6.231], [-1.284, 3.873, -5.464], [1.286, 3.808, -5.437], [-1.29, 6.387, -5.441], [-1.307, 1.263, -5.408], [-3.792, 3.83, -5.409], [-1.266, 5.112, -4.528], [1.256, 5.114, -4.519], [-3.829, 5.102, -4.509], [-1.276, 2.551, -4.514], [-3.828, 2.56, -4.497], [-0.004, 5.111, -3.62], [-2.556, 2.556, -3.614], [-2.551, 5.109, -3.625], [0.0, 0.002, -3.62], [-0.001, 2.552, -3.62], [0.0, 6.387, -2.71], [-2.555, 3.832, -2.71], [-2.555, 6.387, -2.71], [0.0, 1.278, -2.71], [0.0, 3.832, -2.71], [1.278, 3.832, -1.807], [-1.278, 1.278, -1.807], [-1.278, 3.832, -1.807], [-1.278, 6.387, -1.807], [-3.832, 3.832, -1.807], [1.278, 5.11, -0.903], [-1.278, 2.555, -0.903], [-1.278, 5.11, -0.903], [-3.832, 2.555, -0.903], [-3.832, 5.11, -0.903], [-2.555, 5.11, 0.0], [0.0, 0.0, 0.0], [0.0, 2.555, 0.0], [0.0, 5.11, 0.0], [-2.555, 2.555, 0.0], [-2.555, 6.387, 0.903], [0.0, 1.278, 0.903], [0.0, 3.832, 0.903], [0.0, 6.387, 0.903], [-2.555, 3.832, 0.903], [-1.278, 3.832, 1.807], [-1.278, 6.387, 1.807], [-3.832, 3.832, 1.807], [1.278, 3.832, 1.807], [-1.278, 1.278, 1.807], [-1.278, 5.11, 2.71], [-3.832, 2.555, 2.71], [-3.832, 5.11, 2.71], [1.278, 5.11, 2.71], [-1.278, 2.555, 2.71], [-0.0, 2.552, 3.604], [0.0, 5.113, 3.603], [-2.553, 2.554, 3.608], [-2.555, 5.113, 3.605], [-0.002, 0.001, 3.607], [0.001, 3.833, 4.506], [-2.553, 3.837, 4.512], [-2.557, 6.387, 4.517], [-0.004, 1.277, 4.521], [-2.549, 1.277, 4.52], [-3.83, 3.831, 5.408], [-1.278, 6.392, 5.409], [-1.272, 3.839, 5.408], [1.272, 3.827, 5.411], [-1.277, 1.28, 5.416], [-3.835, 2.557, 6.31], [-1.261, 5.092, 6.314], [1.264, 2.572, 6.318], [-1.283, 2.568, 6.344], [1.284, 5.101, 6.341], [0.008, 5.207, 7.134], [-0.006, 2.46, 7.137], [-2.598, 2.644, 7.25], [-2.514, 7.584, 7.252], [-2.552, 5.113, 7.283], [-2.716, 3.864, 8.1], [-2.39, 6.362, 8.1], [-0.126, 6.191, 8.857], [0.118, 1.481, 8.862], [1.703, 4.192, 9.917], [-1.723, 3.473, 9.927], [-3.844, 2.556, 11.258], [-1.285, 1.279, 11.651], [-2.562, 5.115, 11.82], [-0.005, 3.838, 11.939], [0.646, 1.73, 13.737], [1.928, 4.497, 13.732], [-0.674, 5.922, 13.748], [-1.962, 3.151, 13.692], [-1.286, 1.262, 15.752], [-3.817, 2.562, 15.898], [-2.573, 5.11, 15.685], [-0.039, 3.811, 15.549], [0.578, 2.085, 17.727], [1.887, 4.443, 17.665], [-0.593, 5.549, 17.721], [-1.926, 3.176, 17.765]]}}], "notes_on_the_results": {"notes": ["the search could add or remove atoms at the chemical potentials given, as if from a reservoir, and the interface energy includes what that gained; had the two crystals been their only source, with pure elements left over, the same cells would give 5.21 J/m², or less if those elements reacted in turn"]}, "run_times": ["structure search with the learned potential PET-MAD (113 atoms): 493 s on 16 vCPUs (Intel Xeon).", "r²SCAN relaxation in our DFT code (113 atoms): 177 s on 16 vCPUs (Intel Xeon).", "r²SCAN single point in our DFT code (113 atoms): 392 s on 16 vCPUs (Intel Xeon)."]}